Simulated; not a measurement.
{"formula": "UGeS", "space_group": "P4/nmm", "property": "plasma frequency and Fermi velocity", "method": {"name": "r²SCAN", "program": "The DFT code and BoltzTraP2 26.3.1", "known_error": "In our tests on 28 metals, its plasma frequencies missed the measured ones by 13% in the median and were mostly too high, most of all in the magnets Fe and FeSn, at 1.7 and 2.6 times the measured."}, "notes": ["BoltzTraP2 interpolated the bands from 1368 irreducible k-points. The sums over the Fermi surface are at 300 K, without spin–orbit coupling. The plasma frequency is Drude's, unscreened. All electrons are taken to have one mean free path λ, which isn't calculated. Correlations that make electrons heavier are left out.", "In reality an actinide's 5f bands are much changed by spin–orbit coupling and by correlation, which are left out, so these figures are only a rough guide wherever those bands reach the Fermi level.", "These are the figures of the magnetic order that is given, and can change much with that order.", "The remaining notes are on the crystal's structure and ground state.", "A partly filled 5f shell has several states in r²SCAN, and a calculation can end in one that is up to 0.1 eV per atom above the lowest, with another gap and another ranking of the magnetic orders. In our tests, r²SCAN's volumes for metals with moments on uranium ran from 4% too small to 7% too large.", "DFT can miss strong correlation in the 5f bands of uranium, so the real states at the Fermi level may be quite different.", "r²SCAN can give a metal moments that are too large, or that the real one lacks, and can choose the wrong order."], "caution": "The crystal's structure or ground state is in some doubt; see the notes after the results.", "values": {"plasma_frequency_eV": 2.42, "rms_fermi_velocity_1e5_m_per_s": 2.22, "resistivity_times_mean_free_path_1e-16_ohm_m2": 22.1, "lowest_plasma_frequency_eV": 0.55, "highest_plasma_frequency_eV": 2.93, "resistivity_times_mean_free_path_along_best_axis_1e-16_ohm_m2": 14.9, "resistivity_times_mean_free_path_along_worst_axis_1e-16_ohm_m2": 512}, "structure": {"origin_choice": 2, "cell": {"a": 3.852, "c": 8.551}, "sites": [["U", "2c", 0.25, 0.25, 0.2881], ["Ge", "2a", 0.75, 0.25, 0], ["S", "2c", 0.25, 0.25, 0.6288]], "relaxed_in": "r²SCAN", "starting_structure": "a calculated one from the Materials Project"}, "ground_state": {"method": "r²SCAN", "program": "dft", "energy_above_hull_meV_per_atom": 0, "magnetic_order": "antiferromagnetic"}, "notes_on_the_results": {"notes": ["The plasma frequency is 2.93 eV in the ab plane and 0.55 along c, with a root mean square of 2.42. On their own k-mesh, these sums have 0.96 states per eV and atom at the Fermi level.", "The resistivity times λ is 14.9 × 10⁻¹⁶ Ω m² in the ab plane and 512 along c, with a harmonic mean of 22.1.", "The remaining notes are on the crystal's structure and ground state.", "The ground state's moments on uranium are the spins alone, without the orbital moments that spin–orbit coupling brings. The real moments on uranium, and their order, may be quite different, and in many such metals they vanish."]}, "run_times": {"this_property": ["r²SCAN single point with band energies, 10 runs (12 atoms, 324 k-points, spin-polarised): from 41 s (bands at 44 k-points) to 2.7 min (bands at 320 k-points) on 16 vCPUs (AMD EPYC), summing to 15 min.", "BoltzTraP2, band interpolation and Boltzmann transport, 5 runs (12 atoms, 24 bands): from 8 s (44 irreducible k-points) to 28 s (1,368 irreducible k-points) on 4 vCPUs (AMD EPYC), summing to 64 s.", "Together these used 4.1 vCPU-hours."]}}